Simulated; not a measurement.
{"material": "In₀.₉₃₇₅Ga₀.₀₆₂₅P₀.₁₈₇₅Sb₀.₈₁₂₅/Hg₀.₀₆₂₅Cd₀.₉₃₇₅Se₀.₃₁₂₅Te₀.₆₈₇₅ on InSb(110)", "family": "junctions between semiconductors of different families", "design": {"substrate": "InSb", "face": "110", "first": "In0.9375Ga0.0625P0.1875Sb0.8125", "second": "Hg0.0625Cd0.9375Se0.3125Te0.6875"}, "method": "VASP, version 6.6.1. Each layer is strained to the substrate's lattice and relaxed in r²SCAN+rVV10, an alloy as one quasirandom cell of 32 atoms. Its band edges are HSE06's, plus the shift that spin–orbit coupling gives the valence edge at Γ in r²SCAN. An alloy's conduction edge is the centre of its lowest valley, by our own unfolding of the cell's states. A cubic alloy's valence edge comes from the centre of its cell's three top levels, which our own code splits again by the standard three-band formula, with the parent crystals' calculated splitting under that strain and the cell's own strength of spin–orbit coupling. A superlattice of the two, of 24 to 128 atoms and relaxed in r²SCAN, lines them up by the electrostatic potential at its inner atoms. Our own optimiser moves the atoms, and a step whose electrons don't converge is discarded and repeated with another algorithm.", "check_against_measurements": {"summary": "Against 14 measured junctions between families, the barrier for holes missed by 0.38 eV on average and by up to 0.75. Ten have germanium or its tin alloy as one side, six of them from one laboratory, and all ten steps came out too large in size. Only two join a III–V to a II–VI, and both came out about 0.2 eV too small. The other two, with silicon and copper chloride, came out 0.6 eV too small, and silicon-rich layers were left out of these rules after that was seen. Ten were measured on (001), where the offset depends on the interface's make-up, and all were calculated on (110). Barriers for electrons missed by 0.34 on average, their changes were no better than predicting none, and the gaps weren't scored.", "properties": {"barrier for holes": {"bar": "missed, with values 0.38 eV off on average against a bar of 0.34, though its error in a change is 0.17 where predicting no change has 0.49", "least_change_taken_as_resolved": "0.65 eV"}}, "failed": {"barrier for electrons": "an error in a change of 0.34 eV, against a bar of 0.17 and 0.33 for predicting no change"}}, "no_result": "In HSE06 the s-like conduction state of In₀.₉₃₇₅Ga₀.₀₆₂₅P₀.₁₈₇₅Sb₀.₈₁₂₅ lies below the top of its valence band, even without spin–orbit coupling, so it has no ordinary band edges.", "run_times": ["r²SCAN+rVV10 relaxation of a strained layer in VASP, 2 runs (32 atoms): 1,891 to 2,474 s each on 16 vCPUs (AMD EPYC).", "r²SCAN and HSE06 levels of a strained layer in VASP, 2 runs (32 atoms): 2,162 to 3,484 s each on 16 vCPUs (AMD EPYC, Intel Xeon).", "r²SCAN levels of a strained layer, without and with spin–orbit coupling, in VASP, 2 runs (32 atoms): 1,013 to 1,160 s each on 16 vCPUs (AMD EPYC, Intel Xeon).", "r²SCAN relaxation of the superlattice in VASP (128 atoms): 2,489 s on 60 vCPUs (Intel Xeon)."]}